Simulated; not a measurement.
{"formula": "Y2CrO6", "space_group": "C2/c", "property": "Seebeck coefficient against doping and temperature", "of": {"carriers": "holes"}, "method": {"name": "Boltzmann equation at a constant relaxation time, on r²SCAN's bands with spin–orbit coupling", "program": "The DFT code and BoltzTraP2 26.3.1", "known_error": "In our only tests with gaps over 1 eV in r²SCAN, on three oxides and TiCoSb, whose gaps reach 2.2 eV, it fell short of all 14 measured coefficients, typically by a third."}, "notes": ["BoltzTraP2 interpolated the bands from 172 k-points that symmetry leaves distinct, and misses further points near the edges by about 3 meV.", "Each mass is that of one parabolic band with as many holes and the same conductivity or Seebeck coefficient.", "The values without an axis are for grains of all orientations side by side. In so low a symmetry the axes are the conductivity's principal ones, which are found anew at each doping and temperature.", "While one sign of carrier conducts, the coefficient depends on how the relaxation time changes with energy, and not on its length. The second set of values has scattering in proportion to the density of states, which in doped crystals missed measurements by more, nearly always falling short, and sometimes had the wrong sign.", "Doping only moves the Fermi level in the static crystal's bands, which is crude at 10²¹ per cm³. Phonon drag and polarons are left out, and whether the crystal can be so doped or so heated isn't calculated.", "The remaining notes are on the crystal's structure and ground state.", "The gap in r²SCAN is typically 20 to 30% too narrow, by our tests."], "caution": "Some of these results are doubtful; see the notes after them.", "structure": {"cell": {"a": 13.301, "b": 4.316, "c": 8.108, "beta": 108.49}, "sites": [["Y", "8f", 0.175, 0.0115, 0.0861], ["Cr", "4e", 0, 0.4571, 0.25], ["O", "8f", -0.0007, 0.2299, 0.4126], ["O", "8f", 0.1051, 0.3263, 0.8062], ["O", "8f", 0.2408, 0.4699, 0.6216]], "relaxed_in": "r²SCAN", "starting_structure": "a calculated one from the Open Quantum Materials Database"}, "values": {"net_doping_per_cm3": [1e+18, 1e+19, 1e+20, 1e+21], "seebeck_coefficient_microvolt_per_K": {"300 K": [763, 565, 368, 181], "600 K": [829, 630, 432, 234], "900 K": [854, 656, 458, 258]}, "seebeck_coefficient_with_scattering_by_density_of_states_microvolt_per_K": {"300 K": [691, 493, 297, 124], "600 K": [798, 600, 402, 211], "900 K": [843, 645, 447, 251]}, "seebeck_coefficient_by_axis_microvolt_per_K": {"best conducting": {"300 K": [770, 572, 375, 187], "600 K": [829, 630, 432, 233], "900 K": [850, 652, 454, 254]}, "second": {"300 K": [759, 561, 364, 179], "600 K": [833, 634, 436, 240], "900 K": [862, 663, 465, 266]}, "third": {"300 K": [735, 537, 340, 150], "600 K": [806, 608, 410, 213], "900 K": [851, 652, 454, 258]}}, "conductivity_over_relaxation_time_1e18_per_ohm_m_s": {"300 K": [0.0083, 0.083, 0.82, 7.2], "600 K": [0.0053, 0.053, 0.53, 5.0], "900 K": [0.0041, 0.041, 0.4, 3.9]}, "conductivity_over_relaxation_time_by_axis_1e18_per_ohm_m_s": {"best conducting": {"300 K": [0.014, 0.14, 1.4, 13], "600 K": [0.0093, 0.093, 0.93, 8.8], "900 K": [0.007, 0.07, 0.7, 6.7]}, "second": {"300 K": [0.0087, 0.087, 0.85, 7.4], "600 K": [0.0056, 0.056, 0.56, 5.3], "900 K": [0.0044, 0.044, 0.44, 4.2]}, "third": {"300 K": [0.0021, 0.021, 0.21, 1.7], "600 K": [0.0011, 0.011, 0.11, 0.97], "900 K": [0.00078, 0.0077, 0.077, 0.72]}}, "fermi_level_below_the_valence_band_top_eV": {"300 K": [-0.17, -0.11, -0.05, 0.02], "600 K": [-0.4, -0.28, -0.16, -0.04], "900 K": [-0.64, -0.47, -0.29, -0.1]}, "conductivity_mass_in_electron_masses": {"300 K": [3.4, 3.4, 3.4, 3.9], "600 K": [5.3, 5.3, 5.3, 5.6], "900 K": [6.9, 6.9, 7.0, 7.3]}, "seebeck_mass_in_electron_masses": {"300 K": [8.1, 8.1, 8.1, 8.1], "600 K": [6.7, 6.7, 6.7, 6.4], "900 K": [5.5, 5.5, 5.4, 5.2]}, "highest_power_factor_over_relaxation_time_1e10_W_per_m_K2_s": {"300 K": 24, "600 K": 27, "900 K": 26}, "doping_at_that_power_factor_per_cm3": {"300 K": 1e+21, "600 K": 1e+21, "900 K": 1e+21}, "seebeck_coefficient_at_that_power_factor_microvolt_per_K": {"300 K": 181, "600 K": 234, "900 K": 258}, "gap_of_these_bands_eV": 2.08}, "ground_state": {"method": "r²SCAN", "program": "dft", "energy_above_hull_meV_per_atom": 0, "magnetic_order": "none"}, "notes_on_the_results": {"notes": ["The bands have a gap of 2.08 eV, against a gap of 2.08 eV without spin–orbit coupling.", "Within 0.3 eV of their top, the valence bands have maxima at the zone-boundary point k = (1, 0, 0) (one valley), at a point near k = (0.66, 0.22, −0.4) (4 valleys), at a point near k = (0.99, 0.2, −0.5) (2 valleys, 0.03 eV lower), at a point near k = (0.72, 0.34, −0.06) (4 valleys, 0.13 eV lower) and further off at other points. Here k is in the reciprocal axes of the conventional cell. Valleys with a barrier of under 15 meV between them count as one.", "The highest power factor is sought among the dopings of 10¹⁷ to 10²¹ per cm³ that give the coefficient the carriers' own sign, and leave the Fermi level within 0.5 eV of the gap. At 300, 600 and 900 K it is still rising at one of those limits."]}, "run_times": {"this_property": ["r²SCAN+SOC single point with band energies, 2 runs (18 atoms, 60 k-points): 26 s (bands at 58 k-points) and 36 s (bands at 146 k-points) on 16 vCPUs (AMD EPYC).", "BoltzTraP2, band interpolation and Boltzmann transport (18 atoms, 14 bands, 172 irreducible k-points): 5 s on 4 vCPUs (AMD EPYC).", "BoltzTraP2, band interpolation and search for valleys (18 atoms, 14 bands, 172 irreducible k-points): 3 s on 4 vCPUs (AMD EPYC).", "Together these used 17 vCPU-minutes."]}}